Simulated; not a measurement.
{"formula": "AsTeSe3", "space_group": "P2_1/m", "property": "Seebeck coefficient against doping and temperature", "of": {"carriers": "electrons"}, "method": {"name": "Boltzmann equation at a constant relaxation time, on HSE06's bands with spin–orbit coupling, as our own script fitted them to its levels and r²SCAN's", "program": "The DFT code and BoltzTraP2 26.3.1", "known_error": "In our tests on five undoped semimetals at 300 K, it had the wrong sign in two, and missed the measured coefficients by 8 to 79 μV/K, while it gave another, Fe₂VAl, a false gap of about 1 eV. In later tests with the DFT code on ScAs and WSi₂, whose bands overlap by over 1 eV, it had the right signs, and missed their small coefficients by up to 7 μV/K. Our only test on a doped crystal whose bands overlap by over 0.1 eV in r²SCAN was Cu₃SbSe₄, which is really a semiconductor, and there it missed measured coefficients by up to 370 μV/K. Our checks add no k-points between the lines that a note describes, so a value can occasionally be off by several times what they show, above all where many bands cross near an edge, as in a supercell."}, "notes": ["Each mass is that of one parabolic band with as many electrons and the same conductivity or Seebeck coefficient. Those are of the electrons alone, and count the undoped crystal's own among them. The Seebeck mass is null where no such band was found.", "While one sign of carrier conducts, the coefficient depends on how the relaxation time changes with energy, and not on its length. The second set of values has scattering in proportion to the density of states, which in doped crystals missed measurements by more, nearly always falling short, and sometimes had the wrong sign. Among undoped semimetals it had the measured sign in CoSi, NbP, NbAs, TaAs and ScAs, but on r²SCAN's bands not in Fe₂VAl.", "Doping only moves the Fermi level in the static crystal's bands, which is crude at 10²¹ per cm³. Phonon drag and polarons are left out, and whether the crystal can be so doped or so heated isn't calculated."], "caution": "Some of these results are doubtful; see the notes after them.", "values": {"net_doping_per_cm3": [1e+18, 1e+19, 1e+20, 1e+21], "seebeck_coefficient_microvolt_per_K": {"300 K": [3, 3, 4, 5], "600 K": [5, 5, 5, 7], "900 K": [6, 6, 6, 10]}, "seebeck_coefficient_with_scattering_by_density_of_states_microvolt_per_K": {"300 K": [-1, -1, 1, 30], "600 K": [2, 2, 5, 38], "900 K": [6, 6, 9, 37]}, "seebeck_coefficient_by_axis_microvolt_per_K": {"best conducting": {"300 K": [5, 5, 5, 4], "600 K": [8, 8, 9, 5], "900 K": [9, 9, 9, 7]}, "second": {"300 K": [0, 0, 1, 7], "600 K": [-1, -1, 1, 13], "900 K": [0, 0, 2, 16]}, "third": {"300 K": [1, 1, 1, -8], "600 K": [2, 2, 1, -14], "900 K": [6, 6, 4, -15]}}, "conductivity_over_relaxation_time_1e18_per_ohm_m_s": {"300 K": [99, 99, 98, 88], "600 K": [97, 97, 97, 90], "900 K": [96, 96, 95, 91]}, "conductivity_over_relaxation_time_by_axis_1e18_per_ohm_m_s": {"best conducting": {"300 K": [170, 170, 170, 150], "600 K": [170, 170, 160, 150], "900 K": [170, 170, 160, 160]}, "second": {"300 K": [120, 120, 120, 110], "600 K": [120, 120, 120, 110], "900 K": [110, 110, 110, 110]}, "third": {"300 K": [8.3, 8.3, 8.3, 8.3], "600 K": [8.4, 8.4, 8.4, 8.7], "900 K": [8.7, 8.7, 8.7, 9.0]}}, "undoped_seebeck_coefficient_microvolt_per_K": {"300 K": 3, "600 K": 5, "900 K": 6}, "undoped_seebeck_coefficient_with_scattering_by_density_of_states_microvolt_per_K": {"300 K": -1, "600 K": 2, "900 K": 6}, "undoped_seebeck_coefficient_by_axis_microvolt_per_K": {"best conducting": {"300 K": 5, "600 K": 8, "900 K": 9}, "second": {"300 K": 0, "600 K": -1, "900 K": 0}, "third": {"300 K": 1, "600 K": 2, "900 K": 6}}, "undoped_conductivity_over_relaxation_time_1e18_per_ohm_m_s": {"300 K": 99, "600 K": 97, "900 K": 96}, "undoped_conductivity_over_relaxation_time_by_axis_1e18_per_ohm_m_s": {"best conducting": {"300 K": 170, "600 K": 170, "900 K": 170}, "second": {"300 K": 120, "600 K": 120, "900 K": 110}, "third": {"300 K": 8.3, "600 K": 8.4, "900 K": 8.7}}, "undoped_carriers_of_each_sign_per_cm3": {"300 K": 1.3e+21, "600 K": 1.3e+21, "900 K": 1.4e+21}, "fermi_level_above_the_conduction_band_bottom_eV": {"300 K": [0.45, 0.46, 0.47, 0.61], "600 K": [0.46, 0.46, 0.47, 0.6], "900 K": [0.45, 0.46, 0.47, 0.59]}, "conductivity_mass_in_electron_masses": {"300 K": [1.0, 1.1, 1.1, 1.6], "600 K": [1.1, 1.1, 1.1, 1.6], "900 K": [1.2, 1.2, 1.2, 1.6]}, "seebeck_mass_in_electron_masses": {"300 K": [null, null, null, null], "600 K": [0.22, 0.22, 0.18, 0.32], "900 K": [0.34, 0.34, 0.33, 0.39]}, "overlap_of_these_bands_eV": 1.19}, "structure": {"cell": {"a": 7.44, "b": 3.771, "c": 9.359, "beta": 90.07}, "sites": [["As", "2e", 0.0548, 0.25, 0.1927], ["Te", "2e", 0.4418, 0.25, 0.8095], ["Se", "2e", 0.0387, 0.25, 0.648], ["Se", "2e", 0.3959, 0.25, 0.3438], ["Se", "2e", 0.7775, 0.25, 0.0265]], "relaxed_in": "r²SCAN+rVV10", "starting_structure": "a calculated one from the Alexandria database"}, "ground_state": {"method": "r²SCAN+rVV10", "program": "dft", "energy_above_hull_meV_per_atom": 87, "magnetic_order": "none"}, "notes_on_the_results": {"notes": ["The bands are r²SCAN's, corrected by a fit to HSE06's own levels at 38 k-points. Near the edges the fit misses a point that is left out of it by about 6 meV, on average.", "The bands have an overlap of 1.19 eV, against an overlap of 1.02 eV in r²SCAN with spin–orbit coupling. A narrow gap or an overlap can change much with the method, and these results with it. HSE06 was made self-consistent on a thin k-mesh, which can widen a narrow gap by about 0.05 eV.", "Within 0.3 eV of their bottom, the conduction bands have minima at the zone-boundary point k = (0.5, 0.5, 0) (one valley) and at the zone-boundary point k = (0.5, 0.5, −0.5) (one valley). Here k is in the reciprocal axes of the conventional cell. Valleys with a barrier of under 15 meV between them count as one. Where two bands cross, the interpolation can make the crossing look like a valley.", "The sums count the calculated bands' states within 1.2 eV of the band edges, with BoltzTraP2's limit on the Fermi function's argument (fd._FD_XMAX) set to 60. For the second set, our script finds the mean squared velocity at each energy in bins of 0.005 meV, on up to eight randomly shifted k-meshes.", "BoltzTraP2 interpolated the bands from 3,056 k-points that symmetry leaves distinct, and misses further points in and around the overlap by about 1 meV. The crystal's lattice planes lie up to 9.4 Å apart, so each k-point near a band edge was put on a line of 12 across the zone, at right angles to those planes. As a check, the sums were repeated with lines of half as many, and with a Fourier series that is smoother from one line to the next, and on a coarser mesh of the interpolated bands, each time with other random shifts. That changes the given tables of Seebeck coefficients and conductivities by 1% or less, with a coefficient's size taken as at least 86 μV/K and at most 500.", "If the real crystal has a gap, even HSE06 may leave it too narrow or closed, since the structure was relaxed without one, which can move the bonds that set it.", "The undoped crystal's own electrons and holes change the coefficient by 10 μV/K or more up to 10²¹ per cm³ at 300 K, up to 10²¹ at 600 K and up to 10²¹ at 900 K, and the second set's often at heavier doping and lower temperature too. Those values, of which some even have their sign reversed, hang on the overlap, and on giving electrons and holes the same relaxation time.", "The undoped values hang on the overlap, and the coefficient above all on the assumption that electrons and holes have the same relaxation time. At 300 K the two sets disagree even in its sign, so the bands alone don't settle it.", "The values without an axis are for grains of all orientations side by side. In so low a symmetry the axes are the conductivity's principal ones, which are found anew at each doping and temperature. It can conduct under 5% as well along the third as it does at best, so the coefficient there is of little use, and a few carriers of the other sign can set it.", "No doping that was calculated gives the coefficient the carriers' own sign, so they have no power factor."]}, "run_times": {"this_property": ["r²SCAN single point (10 atoms, 36 k-points): 10 s on 4 vCPUs (AMD EPYC).", "r²SCAN single point (10 atoms, 336 k-points): 14 s on 16 vCPUs (AMD EPYC).", "r²SCAN single point with band energies (10 atoms, 168 k-points, bands at 253 k-points): 18 s on 16 vCPUs (AMD EPYC).", "r²SCAN+SOC single point with band energies, 14 runs (10 atoms, 192 k-points): from 27 s (bands at 5 k-points) to 60 s (bands at 94 k-points) on 16 vCPUs (AMD EPYC), summing to 11 min.", "Gaussian-process model of a hybrid's correction to the bands, 3 runs: 1 to 2 s each on 4 vCPUs (AMD EPYC), summing to 5 s.", "HSE06+SOC single point with band energies, 3 runs (10 atoms, 18 k-points, light settings): from 94 s (bands at 9 k-points) to 2.0 min (bands at 12 k-points) on 16 vCPUs (AMD EPYC), summing to 5.3 min.", "r²SCAN+SOC single point with band energies, 24 runs (10 atoms, 192 k-points, bands at 93 k-points): 44 s to 4.7 min each on 16 vCPUs (Intel Xeon), summing to 47 min.", "BoltzTraP2, band interpolation and Boltzmann transport, 3 runs (10 atoms, 12 bands): from 1.7 min (2,387 irreducible k-points) to 3.1 min (3,056 irreducible k-points) on 16 vCPUs (AMD EPYC), summing to 7.5 min.", "BoltzTraP2, band interpolation and Boltzmann transport (10 atoms, 12 bands, 3,056 irreducible k-points): 90 s on 4 vCPUs (Intel Xeon).", "BoltzTraP2, band interpolation and search for valleys (10 atoms, 12 bands, 830 irreducible k-points): 41 s on 4 vCPUs (AMD EPYC).", "Together these used 19 vCPU-hours."]}}